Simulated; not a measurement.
{"formula": "Cs3CoCl7", "space_group": "P2_1/c", "property": "magnetic ground state among collinear orders", "method": {"name": "r²SCAN+U+rVV10 (U = 2.3 eV on Co)", "program": "dft", "known_error": "On oxides and halides with a U in our tests, it told rightly whether a magnet has a net moment or is an antiferromagnet in 158 of 184, missed measured ordered moments by 0.3 μB on average, and gave an order to 10 of 11 that really have none. Its competing phases and elements may have used any of our builds. Put on one zero, their energies agreed within 0.13 meV per atom in nine of ten, but about one magnetic run in fifty ended in another state."}, "notes": ["The moments are spins alone, and a site's is that within a sphere whose radius is about 0.4 of its atom's shortest bond.", "A label such as Cl1 counts that element's sites, in the structure's order.", "In our tests on five chlorides and bromides, the gap in r²SCAN with a U was up to 1.5 eV too narrow.", "With a U, an order of the d orbitals can distort a crystal far more than it really does."], "caution": "Some of these results are doubtful; see the notes after them.", "structure": {"cell": {"a": 7.095, "b": 10.357, "c": 9.008, "beta": 90.13}, "sites": [["Cs", "2a", 0, 0, 0], ["Cs", "4e", 0.4984, 0.1866, 0.6699], ["Co", "2c", 0, 0, 0.5], ["Cl", "2b", 0.5, 0, 0], ["Cl", "4e", 0.0017, 0.6753, 0.8511], ["Cl", "4e", 0.225, 0.0906, 0.3556], ["Cl", "4e", 0.2247, 0.5921, 0.1436]], "relaxed_in": "r²SCAN+U+rVV10 (U = 2.3 eV on Co)", "starting_structure": "a calculated one from the Alexandria database"}, "values": {"magnetic_order": "ferromagnetic", "kind_of_order_is_decided_in_this_method": true, "net_moment_μB_per_formula_unit": 1.0, "magnetisation_T": 0.035, "site_moments_μB": {"Co": 1.55, "Cl1": -0.05, "Cl2": -0.06, "Cl4": -0.07, "Cl3": -0.08}, "list_of_orders": [{"order": "parallel spins", "energy_meV_per_magnetic_atom": 0}, {"order": "spins opposed in none of the Co–Co pairs at 6.86 Å and all at 7.10 Å", "energy_meV_per_magnetic_atom": 1.7}, {"order": "spins opposed in half of the Co–Co pairs at 6.86 Å and none at 7.10 Å", "energy_meV_per_magnetic_atom": 1.7}, {"order": "spins opposed in half of the Co–Co pairs at 6.86 Å and all at 7.10 Å", "energy_meV_per_magnetic_atom": 2.3}, {"order": "spins opposed in all of the Co–Co pairs at 6.86 Å and none at 7.10 Å", "energy_meV_per_magnetic_atom": 2.4}]}, "ground_state": {"method": "r²SCAN+U+rVV10", "program": "dft", "energy_above_hull_meV_per_atom": 85}, "notes_on_the_results": {"notes": ["By their coarse meshes of k-points, the list's energies can be several meV off.", "The crystal's structure is within 0.1 Å of space group Pbam.", "The crystal's relaxation began in space group P4/mbm with 22 atoms in the primitive cell, and didn't keep that symmetry.", "This is the lowest state found from 17 collinear starts. The list's distances and energies, per Co, are from rougher runs with fewer k-points, on the structure relaxed from parallel spins. With the full k-points, and relaxed only where that promised a gain, the best other state lies 1.6 meV per Co higher. The list leaves out further states, from +3.4 up.", "The electrons with a U may settle in several states, and this is the lowest that a search found in this cell. The orbitals with a U have less symmetry than the starting structure, and the atoms were free to follow. A run that starts from free atoms' orbitals, with high parallel spins, ends instead in a metal with moments of 2.5 μB. That lies 55 meV per atom above the lowest state that a search of the orbitals finds, with both on a starting guess that a learned potential had relaxed and DFT hadn't."]}}